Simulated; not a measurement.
{"formula": "Ca2Mg2GeSi", "space_group": "P-6m2", "property": "relaxed structure and formation energy", "method": {"name": "r²SCAN", "program": "dft", "known_error": "On alloys and other crystals with few anions or none in our tests, it missed measured formation enthalpies by 0.05 eV per atom and volumes by 1.5% on average. Its competing phases and elements may have used any of our builds. Put on one zero, their energies agreed within 0.13 meV per atom in nine of ten, but about one magnetic run in fifty ended in another state."}, "notes": ["A learned potential took the relaxation's first steps, and DFT finished it. No distortion of lower symmetry was looked for, except any that an order of spins or orbitals brings, so the crystal may be unstable against one.", "The hull is built from a list of measured and predicted phases of these elements, in the same method. Most of those were relaxed by a learned potential and then loosely by DFT, which in a few left the potential's cell as it was.", "The states at the Fermi level are averaged over about 0.1 eV.", "A label such as Mg1 counts that element's sites, in the structure's order.", "Our list of phases has no other structure of this formula, so none was compared."], "structure": {"cell": {"a": 4.59, "c": 7.608}, "sites": [["Ca", "2g", 0, 0, 0.2491], ["Mg", "1c", "1/3", "2/3", 0], ["Mg", "1f", "2/3", "1/3", 0.5], ["Ge", "1d", "1/3", "2/3", 0.5], ["Si", "1e", "2/3", "1/3", 0]], "relaxed_in": "r²SCAN", "before_relaxation": {"source": "a calculated one from the Open Quantum Materials Database", "space_group": "P-6m2", "cell": {"a": 4.62, "c": 7.533}, "sites": [["Ca", "2g", 0, 0, 0.2486], ["Mg", "1c", "1/3", "2/3", 0], ["Mg", "1f", "2/3", "1/3", 0.5], ["Ge", "1d", "1/3", "2/3", 0.5], ["Si", "1e", "2/3", "1/3", 0]]}}, "values": {"formation_energy_eV_per_atom": -0.486, "energy_above_hull_meV_per_atom": 96, "cohesive_energy_eV_per_atom": 3.18, "band_gap_eV": 0.0, "states_at_fermi_level_per_eV_per_atom": 0.1, "unenhanced_sommerfeld_coefficient_mJ_per_K2_per_mol_of_atoms": 0.24, "density_g_per_cm3": 2.75, "volume_Å3_per_atom": 23.13, "magnetic_order": "none", "dimensions_of_bonding": 3, "is_polar": false, "nearest_neighbours_Å": {"Mg–Ge": 2.65, "Mg–Si": 2.65, "Ca–Si": 3.26}, "neighbours": {"Ca": "3 Si at 3.26 Å, 6 Mg (3 at 3.26 and 3 at 3.27 Å), 3 Ge at 3.27 Å and 2 Ca at 3.79 and 3.82 Å", "Mg1": "3 Si at 2.65 Å and 6 Ca at 3.26 Å", "Mg2": "3 Ge at 2.65 Å and 6 Ca at 3.27 Å", "Ge": "3 Mg at 2.65 Å and 6 Ca at 3.27 Å", "Si": "3 Mg at 2.65 Å and 6 Ca at 3.26 Å"}, "lowest_mixture_of_other_formulas": [{"formula": "CaMgGe", "space_group": "Pnma", "share_of_atoms": 0.5, "formation_energy_eV_per_atom": -0.661, "structure_is_from": "the Materials Project"}, {"formula": "CaMgSi", "space_group": "Pnma", "share_of_atoms": 0.5, "formation_energy_eV_per_atom": -0.503, "structure_is_from": "the Materials Project"}], "energy_above_that_mixture_meV_per_atom": 96}, "notes_on_the_results": {"notes": ["The formation energy is relative to fcc Ca, hcp Mg, diamond Ge and diamond Si.", "No moments survive from a start with parallel spins.", "Its electrons could fill whole bands, but these overlap the next by at least 0.93 eV."]}, "run_times": {"relaxation_and_ground_state": ["The learned potential PET-MAD, first guess at the structure, which DFT may not use (6 atoms): 14 s on 4 vCPUs (AMD EPYC).", "r²SCAN single point, 4 runs (6 atoms): from 9 s (320 k-points, light settings) to 17 s (847 k-points) on 4 vCPUs (Intel Xeon), summing to 52 s.", "r²SCAN relaxation (6 atoms, 320 k-points, 5 steps): 22 s on 4 vCPUs (Intel Xeon).", "r²SCAN single point with band energies (6 atoms, 405 k-points, bands at 138 k-points): 32 s on 4 vCPUs (Intel Xeon).", "Together these used 8.0 vCPU-minutes."]}}